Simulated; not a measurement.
{"material": "amorphous WO₃", "defect": "Zr in place of W", "method": "These results are calculated by density functional theory, in the hybrid HSE06 unless a key names another functional. The film is modelled by 6 periodic cells, with no surface, which were chosen from 7 for a low energy and a wide gap. First the learned potential PET-MAD-S 1.6 quenched them from the melt at about 70 K/ps, with springs to keep hot anions from pairing. r²SCAN then aged each by keeping whichever of over 100 local disturbances lowered it, and r²SCAN+rVV10 relaxed it to zero stress. Plain r²SCAN then relaxed its atoms once more. Each site is a random W atom of a cell. The film only relaxes about the defect, and isn't melted or annealed with it, so an impurity that was there during growth may be bonded otherwise. Our plane-wave PAW DFT code relaxed each charge at fixed volume and spin, first in r²SCAN (500 eV) from distorted starts and from the neighbouring charges' structures, and then in HSE06 (450 eV) from the best of those, at Γ. Spin–orbit coupling and zero-point motion are left out. Charged cells have Kumagai and Oba's correction, and vertical levels that of Gake et al., both in our own code, with the film's dielectric constants from perturbation theory in r²SCAN, at Γ in one to three of its cells.", "known_error": "In our tests, mostly on vacancies, H and main-group guests in oxides and nitrides, a site's thermodynamic level in HSE06 moved by 0.05 eV in VASP at the same structures (root mean square), by 0.2 in a cell four times as large, and by 0.2 with 60% more starts, which moved a mean of six sites by 0.1. Most hardly moved, and a few by 1 eV or more. Those starts moved HSE06's vertical levels by 0.4 eV, and formation energies in both HSE06 and r²SCAN by 0.2, apart from two sites in Si₃N₄. Where we compared them, HSE06's gaps of such cells lay from about 1.5 eV under measured ones (SiO₂ and AlN) to about 1 over (Nb₂O₅), so whether a level near an edge is in a real film's gap isn't settled.", "check_against_measurements": "In HSE06, eleven vertical levels in amorphous oxides were 0.9 eV from measured absorption, photoemission and detrapping energies (root mean square), which misses our bar of 0.6, though an absorption also has the attraction that these leave out. The error in a change was 1.2 eV, against 2.1 for predicting none. HSE06's thermodynamic levels in two silicate glasses failed against redox potentials in melts: under 80% of pairs were in order, and changes were worse than predicting none. A melt compensates each charge and these cells don't, and the errors follow the defect's charge, by about 1 eV for each unit.", "definitions": "A level is the Fermi level at which two relaxed charges are equal in energy, whatever barrier lies between them. A vertical level keeps the atoms of its first charge, and has no attraction between electron and hole. Each method's edges are its own highest filled and lowest empty levels of the same cell with nothing added. They can be tail states, and they and the film's own traps can lie on the miscoordinated atoms that a fast quench leaves. U is the level at which a charge gains an electron less that at which it loses one. It is given only at sites where every carrier is on or beside the defect, and the spin on the Zr changes in both steps with no bond between anions made or broken, so its mean needn't be the difference of the mean levels. A carrier counts as spread if under about half of it lies in a sphere of 15 atoms' volume. So small a cell can't hold a shallow, hydrogen-like state. A state with no unpaired electron is spin-restricted. Each method has its own state of each charge, which is the lowest that it found, except that one with a spread carrier has to be 0.7 eV lower to count, and one with a carrier trapped elsewhere 0.5 eV. Charges that weren't tried can be lower, as the film itself can trap further carriers. A bond is any contact within 0.45 Å of the covalent radii's sum that no third atom bridges at over 80°. Formation energies have the Fermi level at the method's own valence edge, and exchange atoms with ω-Zr and bcc W. They leave out what the glass itself gained, where undoing the defect shows a gain. If the Zr held all the change, its formal valence would be the charge plus 6. An atom's spin or share is that in its Voronoi cell.", "charges_tried": ["0", "−1", "−2", "−3"], "site": "4 of 6", "place_angstrom": [3.9, 1.12, 6.79], "bonds_of_the_W_that_was_there_in_r2scan": "O at 1.69, O at 1.86, O at 1.89, O at 1.92, O at 1.93 Å", "the_host_cells_atoms_by_number_of_bonds_in_r2scan": {"O": {"1": 19, "2": 57, "3": 5}, "W": {"4": 2, "5": 10, "6": 15}}, "structure_before_relaxing_made_from_the_r2scan_host": {"lattice_angstrom": [[11.431, 1.325, -2.055], [1.124, 13.928, 0.415], [-1.978, 0.511, 13.514]], "positions_angstrom": {"O1": [3.2, 6.25, 3.5], "O2": [7.05, 8.84, 0.23], "O3": [9.49, 2.51, 4.41], "O4": [0.54, 2.2, 6.27], "O5": [6.34, 2.39, -1.17], "O6": [10.69, 13.88, 4.27], "O7": [8.64, 14.05, 0.04], "O8": [5.62, 5.25, 11.25], "O9": [0.98, 9.41, 4.62], "O10": [8.27, 1.35, 2.01], "O11": [3.56, 6.27, 8.43], "O12": [8.55, 11.13, 5.32], "O13": [7.26, 13.14, 9.06], "O14": [10.4, 10.38, 7.37], "O15": [6.37, 2.67, 10.23], "O16": [5.33, 1.61, 7.97], "O17": [4.33, 9.61, 0.04], "O18": [4.48, 1.86, 2.09], "O19": [3.82, 9.11, 11.07], "O20": [3.67, 11.25, 3.36], "O21": [5.76, 5.22, 2.84], "O22": [-1.03, 11.6, 11.12], "O23": [11.24, 13.14, 6.63], "O24": [1.69, 2.3, 2.77], "O25": [0.17, 7.89, 0.88], "O26": [0.58, 6.69, 4.61], "O27": [1.44, 10.35, 10.63], "O28": [2.45, 7.39, 6.14], "O29": [1.41, 13.64, 7.34], "O30": [6.01, 12.01, 4.44], "O31": [4.66, 12.46, 0.79], "O32": [6.53, 11.62, 7.15], "O33": [4.87, 10.56, 9.06], "O34": [4.22, 13.76, 3.25], "O35": [3.7, 3.9, 9.62], "O36": [6.01, 10.63, 2.2], "O37": [5.68, 4.47, 7.84], "O38": [2.9, 1.15, 5.2], "O39": [2.17, 9.23, 2.4], "O40": [11.5, 11.4, 4.9], "O41": [1.48, 4.35, 5.12], "O42": [3.83, 5.21, 6.0], "O43": [-1.5, 8.32, 5.34], "O44": [10.07, 16.51, 0.05], "O45": [10.23, 1.67, 7.07], "O46": [4.93, 12.65, 12.96], "O47": [3.14, -0.08, 7.71], "O48": [6.78, 2.59, 3.75], "O49": [1.82, 11.63, 5.4], "O50": [3.94, 4.29, 1.57], "O51": [3.28, 2.9, 7.21], "O52": [2.55, 8.77, 8.72], "O53": [7.66, 11.94, 13.48], "O54": [3.45, 11.89, 10.87], "O55": [3.1, 14.53, 11.92], "O56": [1.32, 12.4, 12.23], "O57": [5.68, 14.54, 10.8], "O58": [2.41, 15.31, 9.29], "O59": [2.36, 11.25, 8.11], "O60": [0.99, 11.76, 2.71], "O61": [1.59, 10.38, 0.25], "O62": [7.95, 1.19, 8.62], "O63": [6.45, 11.77, 10.97], "O64": [7.92, 1.33, 5.91], "O65": [0.25, 7.52, 7.42], "O66": [6.55, 3.11, 1.23], "O67": [6.94, -0.07, 11.0], "O68": [8.9, 12.85, 7.01], "O69": [6.73, 13.31, 2.24], "O70": [5.19, 7.74, 2.18], "O71": [1.44, 5.14, 7.63], "O72": [2.03, 8.49, -1.16], "O73": [3.29, 6.58, 13.56], "O74": [4.15, 3.15, 4.1], "O75": [2.82, 6.93, 0.98], "O76": [1.2, 6.7, 9.9], "O77": [-1.05, 4.84, 6.06], "O78": [6.34, 14.09, 6.29], "O79": [-0.59, 3.18, 8.2], "O80": [7.76, 10.2, 9.12], "O81": [8.13, 13.72, 4.56], "W82": [-0.1, 1.39, 7.91], "W83": [6.54, 11.37, 9.06], "W84": [9.46, 15.22, 4.28], "W85": [5.48, 3.41, 2.76], "W86": [1.13, 11.89, 7.05], "W87": [3.16, 12.92, 12.4], "W88": [1.75, 8.44, 0.72], "W89": [5.01, 3.72, 10.87], "W90": [3.12, 1.65, 3.37], "W91": [6.05, 0.86, 9.54], "W92": [7.59, 1.82, 0.3], "W93": [2.4, 5.95, 5.01], "W94": [10.13, 11.55, 6.18], "W95": [0.28, 10.89, 12.04], "W96": [0.15, 8.14, 5.63], "W97": [5.65, 9.17, 1.14], "W98": [1.84, 7.11, 8.4], "W99": [6.77, 12.91, 12.43], "W100": [3.19, 10.18, 9.94], "W101": [1.99, 10.71, 3.57], "W102": [5.31, 12.41, 2.5], "W103": [9.91, 14.45, 7.63], "W104": [0.3, 4.03, 6.68], "W105": [4.0, 4.58, 7.75], "W106": [4.41, 6.02, 1.5], "W107": [7.2, 12.54, 5.62], "Zr108": [3.9, 1.12, 6.79]}}, "gap_in_hse06_ev": 3.85, "gap_in_r2scan_ev": 2.79, "levels": [{"charges": "0/−1", "above_valence_edge_in_hse06_ev": 2.13, "below_conduction_edge_in_hse06_ev": 1.72, "above_valence_edge_in_r2scan_ev": 1.23, "notes_on_hse06": ["Here the spin changes on the atoms beside the Zr, and hardly on the Zr itself."]}, {"charges": "−1/−2", "above_valence_edge_in_hse06_ev": 1.65, "below_conduction_edge_in_hse06_ev": 2.2, "above_valence_edge_in_r2scan_ev": 0.93, "notes_on_hse06": ["Here the spin changes on the atoms beside the Zr, and hardly on the Zr itself."]}, {"charges": "−2/−3", "above_valence_edge_in_hse06_ev": 3.55, "below_conduction_edge_in_hse06_ev": 0.3, "above_valence_edge_in_r2scan_ev": 2.86, "notes_on_hse06": ["Here a carrier lies mainly on the film's atoms beyond the defect's first neighbours at charge −3, in a trap that the film has anyway or that the defect made."]}, {"charges": "0/−2", "above_valence_edge_in_hse06_ev": 1.89, "below_conduction_edge_in_hse06_ev": 1.96, "above_valence_edge_in_r2scan_ev": 1.08}], "vertical_levels": [{"from_charge": "−1", "to_charge": "−2", "above_valence_edge_in_hse06_ev": 3.44, "below_conduction_edge_in_hse06_ev": 0.41}, {"from_charge": "−2", "to_charge": "−1", "above_valence_edge_in_hse06_ev": 0.17, "below_conduction_edge_in_hse06_ev": 3.68}], "states_in_hse06": [{"charge": "0", "unpaired_electrons": 0, "carriers": "on or beside the defect", "lowest_of_the_charges_tried_at_fermi_levels": "below 1.89 eV", "formation_energy_in_r2scan_ev": -0.84, "bonds_of_the_added_Zr": "O at 1.97, O at 2.05, O at 2.09, O at 2.10, O at 2.10, O at 2.11 Å", "new_bonds_between_anions": ["O47–O78 at 1.43 Å"], "other_minima": [{"uncorrected_energy_over_this_in_hse06_ev": 0.09, "unpaired_electrons": 0}], "unpaired_electrons_tried_in_either_method": [0, 2], "starts": {"HSE06": 2, "r²SCAN": 15}, "largest_force_ev_per_angstrom": 0.033, "relaxed_positions_of_atoms_that_moved_over_0.15_angstrom": {"O1": [3.07, 6.19, 3.43], "O3": [9.46, 2.34, 4.41], "O4": [0.25, 2.26, 5.99], "O5": [6.77, 2.71, -1.18], "O6": [10.02, 13.65, 4.45], "O7": [8.71, 14.21, 0.07], "O8": [6.33, 5.34, 11.16], "O9": [0.82, 9.34, 4.45], "O10": [8.06, 1.31, 2.17], "O11": [3.62, 6.41, 8.33], "O12": [8.48, 11.38, 5.04], "O13": [7.48, 13.15, 9.08], "O14": [10.21, 10.45, 7.03], "O15": [6.61, 2.69, 10.15], "O22": [-0.83, 11.62, 11.0], "O23": [11.37, 13.09, 6.48], "O25": [0.13, 7.87, 0.69], "O28": [2.43, 7.48, 5.99], "O29": [1.2, 13.46, 6.87], "O30": [5.84, 11.87, 4.57], "O32": [6.83, 11.37, 7.21], "O33": [5.03, 10.52, 9.17], "O35": [4.12, 4.26, 9.68], "O37": [5.8, 4.53, 7.6], "O43": [-1.53, 8.25, 5.47], "O44": [10.3, 16.55, 0.48], "O45": [10.37, 1.62, 6.84], "O46": [5.02, 12.85, 12.95], "O47": [3.92, -0.84, 7.49], "O48": [6.65, 2.69, 3.84], "O49": [1.96, 11.33, 5.4], "O51": [3.21, 3.17, 7.44], "O52": [2.66, 8.87, 8.69], "O53": [7.75, 12.11, 13.48], "O54": [3.58, 11.83, 10.96], "O57": [5.8, 14.61, 10.74], "O58": [2.68, 14.84, 8.38], "O59": [2.61, 11.39, 8.11], "O62": [8.15, 1.19, 8.62], "O64": [7.89, 1.45, 6.05], "O65": [0.36, 7.62, 7.43], "O69": [6.77, 13.16, 2.42], "O71": [1.38, 5.26, 7.74], "O74": [4.0, 3.23, 4.02], "O76": [1.34, 6.86, 9.94], "O77": [-1.06, 4.91, 6.45], "O78": [5.83, 13.56, 6.81], "O79": [-0.26, 2.91, 8.26], "O80": [7.86, 10.26, 9.38], "O81": [7.55, 14.0, 4.96], "W82": [-0.13, 1.23, 7.45], "W83": [6.67, 11.41, 9.17], "W84": [9.19, 15.2, 4.43], "W86": [1.3, 11.68, 7.04], "W89": [5.47, 3.93, 10.84], "W91": [6.13, 0.92, 9.41], "W92": [7.69, 1.92, 0.42], "W94": [10.07, 11.7, 5.92], "W99": [6.89, 13.09, 12.43], "W100": [3.36, 10.14, 10.01], "W104": [0.35, 4.09, 6.82], "W105": [4.14, 4.71, 7.72], "W107": [7.03, 12.43, 5.71], "Zr108": [3.46, 1.16, 7.1]}}, {"charge": "−1", "unpaired_electrons": 1, "carriers": "on or beside the defect", "formation_energy_in_r2scan_ev": 0.4, "correction_included_in_hse06_ev": -0.01, "bonds_of_the_added_Zr": "O at 2.01, O at 2.07, O at 2.07, O at 2.09, O at 2.10, O at 2.17 Å", "atoms_with_most_spin": [{"atom": "O47", "spin": 0.93, "from_the_added_atom_angstrom": 2.1, "bonds": "Zr at 2.07, W at 2.44 Å"}], "other_minima": [{"uncorrected_energy_over_this_in_hse06_ev": 0.74, "unpaired_electrons": 1}, {"uncorrected_energy_over_this_in_hse06_ev": 1.29, "unpaired_electrons": 1, "carriers": "some trapped elsewhere in the film"}], "unpaired_electrons_tried_in_either_method": [1], "starts": {"HSE06": 5, "r²SCAN": 12}, "largest_force_ev_per_angstrom": 0.022, "relaxed_positions_of_atoms_that_moved_over_0.15_angstrom": {"O3": [9.6, 2.4, 4.43], "O4": [0.36, 2.25, 6.02], "O5": [6.64, 2.73, -1.21], "O7": [8.68, 14.27, 0.04], "O8": [6.15, 5.41, 11.13], "O9": [0.79, 9.37, 4.47], "O11": [3.57, 6.37, 8.32], "O12": [8.5, 11.26, 5.25], "O13": [7.4, 13.22, 9.09], "O14": [10.22, 10.4, 7.28], "O15": [6.63, 2.76, 10.19], "O17": [4.27, 9.49, 0.16], "O18": [4.56, 1.8, 2.23], "O25": [0.25, 7.74, 0.77], "O28": [2.39, 7.51, 6.03], "O29": [1.37, 13.52, 7.01], "O35": [4.08, 4.17, 9.6], "O37": [5.79, 4.57, 7.55], "O42": [3.8, 5.34, 5.92], "O44": [10.22, 16.69, 0.27], "O45": [10.42, 1.64, 6.89], "O46": [4.93, 12.93, 12.91], "O47": [3.7, -0.76, 7.96], "O49": [1.81, 11.41, 5.35], "O51": [3.25, 3.14, 7.29], "O53": [7.63, 12.14, 13.47], "O55": [2.95, 14.52, 11.81], "O57": [5.84, 14.71, 10.83], "O58": [2.76, 14.97, 8.5], "O62": [8.1, 1.25, 8.57], "O63": [6.37, 11.98, 10.98], "O73": [3.38, 6.45, 13.62], "O77": [-1.09, 4.83, 6.29], "O78": [6.18, 14.09, 6.37], "O79": [-0.26, 2.99, 8.24], "O80": [7.66, 10.36, 9.25], "O81": [8.06, 13.88, 4.62], "W82": [-0.04, 1.27, 7.56], "W83": [6.47, 11.53, 9.13], "W86": [1.12, 11.74, 6.97], "W89": [5.39, 3.94, 10.81], "W91": [6.14, 0.97, 9.44], "W92": [7.67, 2.01, 0.33], "W99": [6.82, 13.15, 12.41], "W105": [4.12, 4.69, 7.65], "W107": [7.07, 12.69, 5.72], "Zr108": [3.55, 1.1, 7.06]}}, {"charge": "−2", "unpaired_electrons": 0, "lowest_of_the_charges_tried_at_fermi_levels": "above 1.89 eV and below 3.55 eV", "formation_energy_in_r2scan_ev": 1.32, "correction_included_in_hse06_ev": 0.08, "bonds_of_the_added_Zr": "O at 1.89, O at 2.09, O at 2.12, O at 2.13, O at 2.19, O at 2.23 Å", "unpaired_electrons_tried_in_either_method": [0, 2], "starts": {"HSE06": 2, "r²SCAN": 10}, "largest_force_ev_per_angstrom": 0.026, "relaxed_positions_of_atoms_that_moved_over_0.15_angstrom": {"O3": [9.64, 2.4, 4.45], "O4": [0.39, 2.25, 6.01], "O5": [6.66, 2.82, -1.2], "O7": [8.68, 14.35, 0.07], "O8": [6.25, 5.48, 11.16], "O9": [0.8, 9.37, 4.48], "O12": [8.54, 11.27, 5.21], "O13": [7.52, 13.28, 9.16], "O14": [10.22, 10.4, 7.28], "O15": [6.75, 2.83, 10.24], "O17": [4.23, 9.45, 0.19], "O18": [4.58, 1.78, 2.33], "O21": [5.68, 5.17, 2.98], "O24": [1.72, 2.23, 2.95], "O25": [0.26, 7.7, 0.8], "O28": [2.38, 7.5, 6.06], "O29": [1.44, 13.53, 7.04], "O35": [4.23, 4.22, 9.61], "O37": [5.85, 4.56, 7.48], "O38": [2.77, 1.01, 5.29], "O44": [10.22, 16.8, 0.27], "O45": [10.44, 1.63, 6.91], "O46": [4.88, 13.07, 12.89], "O47": [3.87, -0.71, 8.07], "O48": [6.87, 2.69, 3.84], "O49": [1.85, 11.41, 5.35], "O51": [3.35, 3.1, 7.36], "O53": [7.52, 12.19, 13.53], "O54": [3.4, 11.83, 11.01], "O55": [2.81, 14.52, 11.79], "O56": [1.28, 12.29, 12.33], "O57": [5.93, 14.84, 10.88], "O58": [2.76, 15.03, 8.53], "O61": [1.49, 10.26, 0.18], "O62": [8.18, 1.29, 8.59], "O63": [6.31, 12.08, 11.0], "O67": [7.06, 0.04, 11.1], "O71": [1.32, 5.24, 7.59], "O73": [3.39, 6.4, 13.69], "O74": [4.15, 3.1, 4.26], "O77": [-1.14, 4.79, 6.2], "O79": [-0.3, 3.02, 8.21], "O80": [7.5, 10.52, 9.12], "O81": [8.17, 13.88, 4.54], "W82": [-0.02, 1.29, 7.58], "W83": [6.33, 11.75, 9.14], "W85": [5.47, 3.34, 2.95], "W86": [1.14, 11.76, 6.96], "W89": [5.5, 4.0, 10.85], "W90": [3.12, 1.56, 3.59], "W91": [6.24, 1.04, 9.48], "W92": [7.67, 2.09, 0.35], "W99": [6.79, 13.23, 12.44], "W103": [10.04, 14.5, 7.58], "W105": [4.17, 4.66, 7.64], "W107": [7.09, 12.71, 5.7], "Zr108": [3.65, 0.94, 7.17]}}, {"charge": "−3", "unpaired_electrons": 1, "carriers": "some trapped elsewhere in the film", "lowest_of_the_charges_tried_at_fermi_levels": "above 3.55 eV", "formation_energy_in_r2scan_ev": 4.19, "correction_included_in_hse06_ev": 0.09, "bonds_of_the_added_Zr": "O at 1.90, O at 2.09, O at 2.12, O at 2.15, O at 2.18, O at 2.19 Å", "atoms_with_most_spin": [{"atom": "W82", "spin": 0.63, "from_the_added_atom_angstrom": 3.7, "bonds": "O at 1.76, O at 1.93, O at 1.97, O at 1.98, O at 2.06, O at 2.07 Å"}], "unpaired_electrons_tried_in_either_method": [1], "starts": {"HSE06": 2, "r²SCAN": 8}, "largest_force_ev_per_angstrom": 0.011, "relaxed_positions_of_atoms_that_moved_over_0.15_angstrom": {"O3": [9.66, 2.4, 4.44], "O4": [0.37, 2.36, 5.95], "O5": [6.67, 2.83, -1.19], "O7": [8.72, 14.38, 0.07], "O8": [6.19, 5.5, 11.11], "O9": [0.79, 9.4, 4.5], "O13": [7.51, 13.28, 9.16], "O14": [10.2, 10.38, 7.32], "O15": [6.74, 2.85, 10.22], "O17": [4.23, 9.44, 0.23], "O18": [4.58, 1.79, 2.33], "O21": [5.67, 5.17, 3.0], "O24": [1.72, 2.21, 2.94], "O25": [0.24, 7.73, 0.85], "O28": [2.38, 7.53, 6.1], "O29": [1.42, 13.47, 7.14], "O33": [4.77, 10.62, 9.17], "O35": [4.17, 4.18, 9.62], "O37": [5.87, 4.59, 7.57], "O38": [2.76, 1.0, 5.28], "O42": [3.88, 5.39, 5.92], "O44": [10.23, 16.84, 0.31], "O45": [10.41, 1.65, 6.98], "O46": [4.89, 13.12, 12.89], "O47": [3.86, -0.7, 8.08], "O48": [6.87, 2.69, 3.86], "O49": [1.89, 11.41, 5.39], "O50": [3.87, 4.23, 1.69], "O51": [3.4, 3.12, 7.31], "O53": [7.52, 12.22, 13.52], "O54": [3.4, 11.83, 11.04], "O55": [2.79, 14.52, 11.81], "O56": [1.27, 12.3, 12.37], "O57": [5.97, 14.85, 10.89], "O58": [2.78, 15.09, 8.5], "O61": [1.48, 10.28, 0.21], "O62": [8.16, 1.3, 8.62], "O63": [6.3, 12.1, 11.0], "O67": [7.09, 0.04, 11.09], "O71": [1.43, 5.29, 7.49], "O73": [3.37, 6.43, 13.73], "O74": [4.14, 3.1, 4.26], "O79": [-0.3, 3.16, 8.18], "O80": [7.48, 10.52, 9.13], "O81": [8.18, 13.86, 4.54], "W82": [-0.01, 1.32, 7.53], "W83": [6.31, 11.75, 9.14], "W85": [5.47, 3.34, 2.96], "W86": [1.14, 11.73, 7.02], "W89": [5.47, 4.0, 10.82], "W90": [3.12, 1.56, 3.59], "W91": [6.28, 1.04, 9.45], "W92": [7.69, 2.12, 0.36], "W97": [5.61, 9.09, 1.27], "W99": [6.8, 13.27, 12.42], "W103": [10.09, 14.52, 7.6], "W105": [4.18, 4.69, 7.64], "W106": [4.4, 5.92, 1.62], "W107": [7.11, 12.71, 5.73], "Zr108": [3.63, 0.95, 7.18]}}]}